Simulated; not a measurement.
{"formula": "LaAuInGa2", "space_group": "Imm2", "property": "Mössbauer parameters", "of": {"nucleus": "197Au"}, "method": {"name": "r²SCAN", "program": "dft", "known_error": "Those of linear gold(I) were 11 to 38% too small, and those of square-planar gold(III) up to 1.9 mm/s off, most of all where the measured one is near zero."}, "notes": ["Spin–orbit coupling is left out, which can move the gradients at and beside Au and In. In our tests it moved some heavy elements' by next to nothing, and Bi's in Bi₂Se₃ by over half.", "The line was fitted to shifts from −1.47 to +2.45 mm/s, so one outside that range may be further off."], "values": {"sites": {"Au": {"isomer_shift_mm_per_s": null, "quadrupole_splitting_mm_per_s": -0.55, "Vzz_1e21_V_per_m2": -4.99, "asymmetry": 0.45, "Vzz_axis": "along c (towards a neighbouring Ga)"}}}, "structure": {"cell": {"a": 4.38, "b": 4.491, "c": 11.256}, "sites": [["La", "2a", 0, 0, 0], ["Au", "2a", 0, 0, 0.37], ["In", "2b", 0, 0.5, 0.2371], ["Ga", "2a", 0, 0, 0.5909], ["Ga", "2b", 0, 0.5, 0.7369]], "relaxed_in": "r²SCAN", "starting_structure": "a calculated one from the Alexandria database"}, "ground_state": {"method": "r²SCAN", "program": "dft", "energy_above_hull_meV_per_atom": 12, "magnetic_order": "none"}, "notes_on_the_results": {"notes": ["The parameters are for atoms at rest. Velocities are for the γ ray of 77.3 keV. The splitting has the sign of eQVzz, for the ground level's tabulated quadrupole moment Q of +547 mb (Stone, IAEA, INDC(NDS)-0833, 2021).", "At Au the isomer shift comes out as +3.70 mm/s.", "At Au, a coarser mesh of k-points changes the quadrupole splitting by 0.03 mm/s.", "By Löwdin's projections in the DFT code, Au's d orbitals hold 9.55 electrons, and dxy + dx²−y² − (dxz + dyz)/2 − dz² is +0.01, with z along the axis of Vzz. These counts move charge from anions to cations, so they compare only between sites with like neighbours, and to about 0.03 electron. A positive imbalance makes Vzz more positive, but uneven p orbitals, which aren't counted, often outweigh it.", "The isomer shift is against a source in Pt, from the density at the nucleus by a straight line that is fitted to the measured shifts of 12 sites. It misses those by nearly a fifth of their range, so the shift isn't given as a value."]}, "run_times": {"this_property": ["r²SCAN single point with electric field gradients (5 atoms, 3,600 k-points): 86 s on 4 vCPUs (Intel Xeon).", "r²SCAN single point with electric field gradients on a coarser k-mesh as a check (5 atoms, 1,600 k-points): 65 s on 4 vCPUs (Intel Xeon).", "r²SCAN single point (5 atoms, 864 k-points): 38 s on 4 vCPUs (AMD EPYC).", "Together these used 13 vCPU-minutes."]}}